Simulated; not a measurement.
{"formula": "CaPdZnSn2", "space_group": "I-4m2", "property": "relaxed structure and formation energy", "method": {"name": "r²SCAN", "program": "dft", "known_error": "On alloys and other crystals with few anions or none in our tests, it missed measured formation enthalpies by 0.05 eV per atom and volumes by 1.5% on average. Its competing phases and elements may have used any of our builds. Put on one zero, their energies agreed within 0.13 meV per atom in nine of ten, but about one magnetic run in fifty ended in another state."}, "notes": ["A learned potential took the relaxation's first steps, and DFT finished it. No distortion of lower symmetry was looked for, except any that an order of spins or orbitals brings, so the crystal may be unstable against one.", "The values with spin–orbit coupling rest on a further run, with no atom moved. All the others leave it out.", "The hull is built from a list of measured and predicted phases of these elements, in the same method. Most of those were relaxed by a learned potential and then loosely by DFT, which in a few left the potential's cell as it was.", "In our tests the cohesive energies of 22 transition metals missed by 0.4 eV per atom on average, and a compound carries its elements' errors in proportion.", "The states at the Fermi level are averaged over about 0.1 eV.", "Our list of phases has no other structure of this formula, so none was compared.", "r²SCAN puts grey tin, the reference for Sn, about 0.1 eV per atom too far below white tin, the metal (against the real difference in Mehl et al., arXiv:2010.07168). So a metal's formation energy can be about 0.1 eV too high for each Sn atom, as our fit to measured intermetallics also finds, with a wide scatter. That changes its energy above the hull only where elemental Sn is a competing phase."], "structure": {"cell": {"a": 4.445, "c": 11.523}, "sites": [["Ca", "2a", 0, 0, 0], ["Pd", "2c", 0, 0.5, 0.25], ["Zn", "2d", 0, 0.5, 0.75], ["Sn", "4e", 0, 0, 0.3779]], "relaxed_in": "r²SCAN", "before_relaxation": {"source": "a guess, made by putting other elements into a known structure and scaling its cell", "space_group": "I-4m2", "cell": {"a": 4.495, "c": 11.217}, "sites": [["Ca", "2a", 0, 0, 0], ["Pd", "2c", 0, 0.5, 0.25], ["Zn", "2d", 0, 0.5, 0.75], ["Sn", "4e", 0, 0, 0.3865]]}}, "values": {"formation_energy_eV_per_atom": -0.494, "energy_above_hull_meV_per_atom": 82, "cohesive_energy_eV_per_atom": 3.33, "band_gap_eV": 0.0, "states_at_fermi_level_per_eV_per_atom": 0.36, "unenhanced_sommerfeld_coefficient_mJ_per_K2_per_mol_of_atoms": 0.85, "density_g_per_cm3": 6.55, "volume_Å3_per_atom": 22.77, "magnetic_order": "none", "formation_energy_with_spin_orbit_eV_per_atom": -0.492, "band_gap_with_spin_orbit_eV": 0.0, "states_at_fermi_level_with_spin_orbit_per_eV_per_atom": 0.36, "dimensions_of_bonding": 3, "is_polar": false, "nearest_neighbours_Å": {"Pd–Sn": 2.67, "Zn–Sn": 2.67, "Ca–Sn": 3.44}, "neighbours": {"Ca": "8 Sn at 3.44 Å, 4 Pd at 3.64 Å and 4 Zn at 3.64 Å", "Pd": "4 Sn at 2.67 Å, 4 Zn at 3.14 Å and 4 Ca at 3.64 Å", "Zn": "4 Sn at 2.67 Å, 4 Pd at 3.14 Å and 4 Ca at 3.64 Å", "Sn": "2 Pd at 2.67 Å, 2 Zn at 2.67 Å, 1 Sn at 2.81 Å and 4 Ca at 3.44 Å"}, "lowest_mixture_of_other_formulas": [{"formula": "CaPdSn2", "space_group": "Cmcm", "share_of_atoms": 0.533, "formation_energy_eV_per_atom": -0.685, "structure_is_from": "the Materials Project"}, {"formula": "PdZn3", "space_group": "I4/mmm", "share_of_atoms": 0.267, "formation_energy_eV_per_atom": -0.376, "structure_is_from": "the Materials Project"}, {"formula": "CaSn2", "space_group": "R-3m", "share_of_atoms": 0.2, "formation_energy_eV_per_atom": -0.548, "structure_is_by_analogy": true}], "energy_above_that_mixture_meV_per_atom": 82}, "notes_on_the_results": {"notes": ["The formation energy is relative to fcc Ca, fcc Pd (ferromagnetic in r²SCAN, unlike the real metal; the moments lower that metal by about 10 meV per Pd atom), hcp Zn and grey Sn.", "No lower state came from starting with parallel or opposed spins."]}, "run_times": {"relaxation_and_ground_state": ["The learned potential PET-MAD, first guess at the structure, which DFT may not use (5 atoms): 15 s on 4 vCPUs (AMD EPYC).", "r²SCAN single point, 9 runs: from 5 s (5 atoms, 256 k-points, light settings) to 16 s (10 atoms, 128 k-points, spin-polarised, light settings) on 4 vCPUs (AMD EPYC), summing to 81 s.", "r²SCAN single point (10 atoms, 144 k-points, spin-polarised, light settings): 8 s on 16 vCPUs (AMD EPYC).", "r²SCAN relaxation (5 atoms, 400 k-points, 4 steps): 12 s on 4 vCPUs (AMD EPYC).", "r²SCAN single point with band energies (5 atoms, 400 k-points, bands at 184 k-points): 23 s on 4 vCPUs (AMD EPYC).", "r²SCAN single point with density of states (5 atoms, 243 k-points, 1,944-point k-mesh for the density of states): 20 s on 4 vCPUs (AMD EPYC).", "r²SCAN+SOC single point with density of states (5 atoms, 243 k-points, 1,944-point k-mesh for the density of states): 21 s on 16 vCPUs (Intel Xeon).", "Together these used 18 vCPU-minutes."]}}